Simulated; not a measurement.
{"series": "Guests put into the same voids of amorphous WSi₂, in which only the guest changes", "guest": "Hf", "host": "amorphous WSi₂", "what": "One extra Hf atom, put in turn into each cell's roomiest void and the roomiest that lies 4.5 Å or more from that, and the lowest way that was found out of the place in which it comes to rest. That can be the site of a host atom, which it has pushed away. These are single hops, often uphill or with neighbours moving too, and not a path across the film.", "method": "Plane-wave PAW DFT in our DFT code, in neutral cells at the host's own lattice, with a Gaussian smearing of 0.1 eV and no vibrational terms. r²SCAN relaxed the atoms to about 0.025 eV/Å, and ran climbing-image elastic bands to 0.06, at the one k-point (¼, ¼, ¼) and without the program's default test that a top has only one unstable direction. Its energies are single points with a search for lower electronic states, on a shifted 2×2×2 mesh, with a smooth cutoff centred on 510 eV, and are extrapolated to no smearing. PBEsol and RPBE have the same structures, scaled to the host's volume in that functional, with no relaxation or search of their own, so a very low barrier can come out negative. They start from r²SCAN's state, or for a foreign guest from V to Ni afresh, with a moment on it.", "search": "The learned potential PET-MAD-S 1.6 let the guest fall, up to six times, to any lower state that it found within 2 Å or behind a barrier under 0.3 eV. It then pulled it in up to 16 directions until it rested in a well 2 Å or more away, and relaxed up to six of those paths. r²SCAN ran up to four of the lowest. From r²SCAN's start, another learned potential then made bands to up to 32 points around the guest, and r²SCAN ran up to three of the lowest. Where r²SCAN met a lower start, both searches proposed again from there, for up to six rounds in all. r²SCAN's lowest band from the last start that moves the guest 1.8 Å or more is given, with any that ends in a well preferred. In 1 of the voids a like guest's result pointed to a much lower path or site, so its path, or its whole structure with this guest in its place, was tried too, with more rounds from any lower start. ", "definitions": "The solution energy is the cell's with the guest, less the host's and that of an atom of the guest's element. Where the host relaxed to a lower state once the guest was taken out, that state is the reference (host_settled_by_eV). The barrier is the path's top over its start, and the top over the element is the sum of those two. Any settling of the glass along the path counts in its top and end. An element's reference is its crystal, relaxed in each functional: hexagonal close-packed Hf. A rate is (kT/h) exp(−barrier/kT), with that prefactor assumed, for a guest that is already at the start. It ignores the hop back, and so is no rate of diffusion. Neighbours lie within 0.45 Å of the sum of the two covalent radii. Charges and volumes are Bader's, and are null where the program warned of unstable basins at or beside the guest, and for Be, whose charges proved erratic. Moments are Hirshfeld's, and in a host that is otherwise no magnet a small one on the cell alone may be an artefact. atoms_near lists those within 3.6 Å of the guest, by their x, y and z from it in Å. band is at the one k-point, and gives each image's distance of the guest from its start in Å, and its energy in eV. Of the other bands, an unfinished one was usually stopped as too high, so its top is no saddle, and one to no well ends under 0.05 eV below its top. band's_warnings are the program's own codes. estimated_change_at_a_relaxed_volume_eV comes from the pressures and the bulk modulus, and isn't included in any value.", "lab_check": "This missed its check. It rests on three loose measurements of Cu's activation energy, with a mark of 25% on average. The last probably includes the energy of solution, and our mean top over the element is 58% under it. We found no value that we could use for amorphous Ta–N, Ta–Si–N, Ti–Si–N, W–N or a carbide. In 32 scored cases in metallic glasses the same barrier was on average 53% off, and too low in all. So these single hops' barriers and rates shouldn't be taken for those of long-range diffusion. No solution energy was checked.", "known_errors": "Sites differ, so in nitrides and carbides a case's mean solution energy has a standard error of about 0.24 eV (34% of its typical size), and its mean barrier one of 0.23 eV (18%). In other hosts those are 0.16 eV (26%) and 0.18 eV (16%). A missed path leaves a barrier too high, and a missed site leaves a solution energy too high and usually its barrier too low. A settling of the glass that no run exposed counts as binding, and leaves a solution energy too low. The later rounds of the search lowered the first round's top by over 0.1 eV in 161 of 791 voids. In 5% of hops the motion across the top is chiefly the host's, so the barrier of the guest's own step may differ. In 15 cases, a search twice as hard from another seed moved 90 solution energies by a mean of 0.24 eV (31% of their mean size): 22 down and 14 up by over 0.1 eV, and at worst by 2.0. It moved 88 barriers by a mean of 0.29 eV (22% of their mean size): 22 down and 24 up by over 0.1 eV, and at worst by 2.5. It moved those 15 cases' mean barriers by a mean of 0.16 eV (12% of their mean size). Going from the one k-point to the mesh moved 1309 barriers of voids and vacancies by a mean of 0.05 eV (5% of their mean size), and a 3×3×3 mesh then moved 16 voids' barriers by a mean of 0.02 eV (1% of their mean size). VASP's r²SCAN, on the same structures, differed from 23 barriers by a mean of 0.005 eV (0.5% of their mean size). The test of a top's order left 13 voids' barriers unchanged, 12 of them in metallic glasses. Three more, in trial cells of nitrides, gave no comparison, as the repeat found a lower start. No larger cell was tried.", "the_host": {"cells": "3 periodic cells with no surface, chosen from four or five for a low energy and no strong Bragg peak, though so small a cell can be partly ordered or demixed. Learned potentials quenched them from the melt (NEP89, under 1 GPa, at about 2 and 10 K/ps). The learned PET-MAD-S 1.6 annealed each briefly and kept whichever of 580 or more local disturbances, swaps of unlike atoms among them, lowered it, and r²SCAN relaxed it to about zero stress. Such a glass can still settle further, and a deposited film can be more porous, less pure or crystalline.", "atoms_in_a_cell": {"Si": 72, "W": 36}, "in_r²SCAN_without_spin": {"density_g_cm3": 9.02, "one_cell's_rough_bulk_modulus_GPa": 180, "states_at_the_Fermi_level_per_eV_and_atom": 0.32, "mean_Bader_charges_e": {"Si": -0.1, "W": 0.2}}}, "over_the_voids": {"solution_energy_eV": {"count": 6, "mean": {"r²SCAN": -1.23, "PBEsol": -1.32, "RPBE": -1.11}, "r²SCAN's_range": [-1.99], "r²SCAN's_standard_error": 0.22, "methods'_agreement_beyond_0.05_eV": {"on_each_member's_sign": {"agree": 6, "disagree": 0}, "on_each_pair's_order": {"agree": 14, "disagree": 0, "too_close_to_tell": 1}}}, "barrier_eV": {"count": 6, "mean": {"r²SCAN": 1.54, "PBEsol": 1.55, "RPBE": 1.41}, "r²SCAN's_range": [0.68, 2.25], "r²SCAN's_standard_error": 0.25, "methods'_agreement_beyond_0.05_eV": {"on_each_member's_sign": {"agree": 6, "disagree": 0}, "on_each_pair's_order": {"agree": 14, "disagree": 1}}}, "top_over_the_element_eV": {"count": 6, "mean": {"r²SCAN": 0.31, "PBEsol": 0.22, "RPBE": 0.3}, "r²SCAN's_range": [-0.46, 1.03], "r²SCAN's_standard_error": 0.21, "methods'_agreement_beyond_0.05_eV": {"on_each_member's_sign": {"agree": 4, "disagree": 0, "too_close_to_tell": 2}, "on_each_pair's_order": {"agree": 14, "disagree": 1}}}}, "voids": [{"cell": 1, "solution_energy_eV": {"r²SCAN": -1.22, "PBEsol": -1.32, "RPBE": -1.13}, "barrier_eV": {"r²SCAN": 2.25, "PBEsol": 2.27, "RPBE": 2.07}, "top_over_the_element_eV": {"r²SCAN": 1.03, "PBEsol": 0.95, "RPBE": 0.94}, "end_over_start_eV": {"r²SCAN": 2.08, "PBEsol": 1.83, "RPBE": 1.85}, "log10_of_the_hop's_rate_per_s": {"100 °C": {"r²SCAN": -17.5, "PBEsol": -17.7, "RPBE": -15.0, "spread": 2.7}, "400 °C": {"r²SCAN": -3.7, "PBEsol": -3.8, "RPBE": -2.3, "spread": 1.5}}, "host_settled_by_eV": {"r²SCAN": 0.21}, "in_r²SCAN": {"start's_distance_from_the_void_Å": 0.5, "at_the_start": {"neighbours": {"Si": {"count": 8, "shortest_Å": 2.54, "mean_Å": 2.73}, "W": {"count": 6, "shortest_Å": 3.02, "mean_Å": 3.25}}, "charge_e": 1.52, "volume_Å³": 12.8, "moment_μB": 0.0, "atoms_near": "Si -1.95 0.21 -1.60; Si 1.69 -1.14 1.52; Si -2.03 -1.24 1.00; Si 1.03 2.50 -0.22; Si 0.87 -2.54 -0.44; Si 1.52 0.46 -2.25; Si -0.15 1.77 2.27; W 2.32 1.22 1.51; Si -1.33 2.83 0.19; W -1.52 -2.32 -1.54; W -0.50 2.20 -2.29; W 3.02 -0.88 -0.69; W -2.59 1.25 1.69; Si -0.04 -1.01 -3.19; W -0.18 -2.67 2.36"}, "host_atoms_displaced_over_1_Å_at_the_start": {"Si": 1}, "rise_in_the_cell's_pressure_on_insertion_GPa": 1.61, "estimated_change_at_a_relaxed_volume_eV": {"solution_energy": -0.1, "barrier": -0.13}, "at_the_top": {"neighbours": {"Si": {"count": 8, "shortest_Å": 2.6, "mean_Å": 2.77}, "W": {"count": 6, "shortest_Å": 2.81, "mean_Å": 3.31}}, "charge_e": 1.54, "volume_Å³": 13.2, "moment_μB": 0.0, "atoms_near": "Si 1.92 -1.74 0.17; Si -2.01 -1.66 -0.34; Si 1.32 1.86 -1.34; Si -0.97 2.10 1.42; Si -1.22 2.20 -1.05; W -2.66 0.75 0.52; W 2.75 0.56 0.27; Si -1.36 -0.48 -2.51; Si -0.14 -1.44 2.58; Si 1.48 0.43 2.58; W -0.19 -3.11 0.60"}, "moving_most_across_the_top": "the guest", "at_the_end": {"neighbours": {"Si": {"count": 7, "shortest_Å": 2.65, "mean_Å": 2.8}, "W": {"count": 5, "shortest_Å": 2.71, "mean_Å": 3.05}}, "charge_e": 1.53, "volume_Å³": 13.4, "moment_μB": 0.0}, "jump_Å": 2.12, "neighbours_left_behind": 6, "other_atoms_that_moved_over_1_Å": ["Si 2.2"], "band": [[0.0, 0.0], [0.1, 0.04], [0.1, -0.02], [0.4, 0.93], [0.7, 1.82], [1.3, 2.25], [1.7, 2.12], [1.9, 2.2], [2.0, 2.15], [2.1, 2.08], [2.1, 2.06]], "band's_warnings": ["neb_end_point"], "other_bands'_tops_eV": ["2.34", "2.35", "2.42 (unfinished)", "2.86 (unfinished)", "3.83 (unfinished)", "4.02 (unfinished)"], "moved_with_spin": false, "rise_in_the_cell's_pressure_from_start_to_top_GPa": 1.0}}, {"cell": 1, "took_the_site_of_a_host_atom": "Si", "barrier_eV": {"PBEsol": 0.93, "RPBE": 0.73}, "end_over_start_eV": {"PBEsol": 0.59, "RPBE": 0.53}, "log10_of_the_hop's_rate_per_s": {"100 °C": {"r²SCAN": 0.6, "PBEsol": 0.4, "RPBE": 3.1, "spread": 2.7}, "400 °C": {"r²SCAN": 6.3, "PBEsol": 6.2, "RPBE": 7.7, "spread": 1.5}}, "host_settled_by_eV": {"r²SCAN": 0.27}, "in_r²SCAN": {"start's_distance_from_the_void_Å": 1.9, "at_the_start": {"neighbours": {"Si": {"count": 8, "shortest_Å": 2.55, "mean_Å": 2.8}, "W": {"count": 5, "shortest_Å": 2.77, "mean_Å": 3.21}}, "charge_e": 1.46, "volume_Å³": 13.4, "moment_μB": 0.0, "atoms_near": "Si 0.60 0.99 -2.27; Si -2.03 0.60 1.68; W -2.43 -1.32 0.03; Si 0.90 2.55 0.71; Si 0.37 -1.53 -2.33; Si -0.16 -2.81 0.03; Si -0.92 -1.45 2.24; W 0.83 0.57 2.64; Si 2.26 -1.12 1.29; Si -2.73 0.92 -1.03; W -1.05 2.75 -1.34; Si 3.12 -0.49 -1.02; W 2.14 -2.74 -0.90"}, "host_atoms_displaced_over_1_Å_at_the_start": {"Si": 2}, "rise_in_the_cell's_pressure_on_insertion_GPa": 1.93, "estimated_change_at_a_relaxed_volume_eV": {"solution_energy": -0.16, "barrier": -0.15}, "at_the_top": {"neighbours": {"Si": {"count": 7, "shortest_Å": 2.48, "mean_Å": 2.77}, "W": {"count": 5, "shortest_Å": 2.88, "mean_Å": 3.39}}, "charge_e": null, "moment_μB": 0.0, "atoms_near": "Si 0.16 2.08 -1.34; Si -0.51 -2.26 1.07; Si 0.44 -1.55 -2.22; Si -1.51 1.72 1.55; Si 2.79 0.20 -0.21; Si 1.96 -0.29 2.08; W 1.87 -2.18 0.06; W -2.77 -0.37 0.91; Si -2.41 -1.43 -1.49; Si -1.36 -0.42 3.05"}, "moving_most_across_the_top": "the guest", "at_the_end": {"neighbours": {"Si": {"count": 8, "shortest_Å": 2.57, "mean_Å": 2.84}, "W": {"count": 5, "shortest_Å": 2.99, "mean_Å": 3.19}}, "charge_e": 1.48, "volume_Å³": 13.8, "moment_μB": 0.0}, "jump_Å": 2.14, "neighbours_left_behind": 7, "other_atoms_that_moved_over_1_Å": ["Si 2.1", "Si 1.7", "Si 1.7", "Si 1.0"], "band": [[0.0, 0.0], [0.5, 0.45], [0.6, 0.11], [0.6, 0.14], [0.7, 0.39], [1.3, 0.87], [1.8, 0.48], [1.9, 0.63], [2.0, 0.78], [2.1, 0.55], [2.1, 0.51]], "band's_warnings": ["neb_end_point"], "other_bands'_tops_eV": ["0.87", "1.39 (unfinished)", "1.54 (unfinished)", "1.71 (unfinished)", "2.59 (unfinished)"], "moved_with_spin": false, "rise_in_the_cell's_pressure_from_start_to_top_GPa": 0.92}}, {"cell": 2, "solution_energy_eV": {"r²SCAN": -1.52, "PBEsol": -1.79, "RPBE": -1.43}, "barrier_eV": {"r²SCAN": 1.63, "PBEsol": 1.75, "RPBE": 1.63}, "top_over_the_element_eV": {"r²SCAN": 0.1, "PBEsol": -0.04, "RPBE": 0.2}, "end_over_start_eV": {"r²SCAN": 0.64, "PBEsol": 0.81, "RPBE": 0.73}, "log10_of_the_hop's_rate_per_s": {"100 °C": {"r²SCAN": -9.1, "PBEsol": -10.7, "RPBE": -9.1, "spread": 1.6}, "400 °C": {"r²SCAN": 1.0, "PBEsol": 0.1, "RPBE": 1.0, "spread": 0.9}}, "host_settled_by_eV": {"r²SCAN": 0.26}, "in_r²SCAN": {"start's_distance_from_the_void_Å": 0.1, "at_the_start": {"neighbours": {"Si": {"count": 9, "shortest_Å": 2.69, "mean_Å": 2.82}, "W": {"count": 5, "shortest_Å": 2.92, "mean_Å": 3.14}}, "charge_e": 1.52, "volume_Å³": 13.1, "moment_μB": 0.0, "atoms_near": "Si 0.89 1.66 1.91; Si 0.73 -0.70 -2.50; Si 1.01 1.93 -1.62; Si -0.36 -2.13 1.66; Si -2.40 -1.14 0.72; Si 0.72 -2.57 -0.93; Si 2.46 -1.50 0.29; Si -1.84 1.97 1.11; W -1.16 0.18 2.68; W 2.83 1.04 0.27; W -1.34 0.63 -2.73; Si -2.35 -1.32 -1.62; W 1.66 -0.92 2.58; W -1.07 3.17 -0.87"}, "host_atoms_displaced_over_1_Å_at_the_start": {}, "rise_in_the_cell's_pressure_on_insertion_GPa": 0.79, "estimated_change_at_a_relaxed_volume_eV": {"solution_energy": -0.05, "barrier": -0.02}, "at_the_top": {"neighbours": {"Si": {"count": 7, "shortest_Å": 2.59, "mean_Å": 2.89}, "W": {"count": 5, "shortest_Å": 2.71, "mean_Å": 3.26}}, "charge_e": 1.49, "volume_Å³": 14.8, "moment_μB": 0.0, "atoms_near": "Si -0.33 -1.99 -1.63; Si -0.48 0.48 -2.57; W 0.52 0.29 2.64; Si -1.82 -0.87 1.86; Si 1.66 1.18 -1.92; W 1.76 2.31 0.26; Si 0.87 -2.16 1.77; W -1.26 -2.90 0.62; Si -0.34 2.76 1.67; Si 1.93 -1.37 -2.27; Si -0.34 3.06 -1.51; Si -3.45 0.39 0.55"}, "moving_most_across_the_top": "the guest", "at_the_end": {"neighbours": {"Si": {"count": 7, "shortest_Å": 2.54, "mean_Å": 2.7}, "W": {"count": 4, "shortest_Å": 2.8, "mean_Å": 3.0}}, "charge_e": 1.42, "volume_Å³": 13.3, "moment_μB": 0.0}, "jump_Å": 2.65, "neighbours_left_behind": 8, "other_atoms_that_moved_over_1_Å": ["Si 2.6", "Si 1.8"], "band": [[0.0, 0.0], [0.4, 0.04], [0.6, 0.16], [0.9, 0.11], [0.9, 0.59], [0.7, 0.6], [0.8, 1.07], [0.8, 1.3], [0.9, 1.22], [1.8, 1.65], [2.6, 0.59]], "other_bands'_tops_eV": ["2.36 (unfinished)", "2.38 (unfinished)", "3.43 (unfinished)", "3.81 (unfinished)", "4.51 (unfinished)"], "moved_with_spin": false, "rise_in_the_cell's_pressure_from_start_to_top_GPa": 0.25}}, {"cell": 2, "solution_energy_eV": {"r²SCAN": -1.14, "PBEsol": -1.21, "RPBE": -1.0}, "barrier_eV": {"r²SCAN": 0.68, "PBEsol": 0.79, "RPBE": 0.67}, "top_over_the_element_eV": {"r²SCAN": -0.46, "PBEsol": -0.41, "RPBE": -0.32}, "end_over_start_eV": {"r²SCAN": 0.5, "PBEsol": 0.61, "RPBE": 0.5}, "log10_of_the_hop's_rate_per_s": {"100 °C": {"r²SCAN": 3.7, "PBEsol": 2.2, "RPBE": 3.8, "spread": 1.6}, "400 °C": {"r²SCAN": 8.0, "PBEsol": 7.2, "RPBE": 8.1, "spread": 0.9}}, "in_r²SCAN": {"start's_distance_from_the_void_Å": 0.3, "at_the_start": {"neighbours": {"Si": {"count": 8, "shortest_Å": 2.66, "mean_Å": 2.79}, "W": {"count": 6, "shortest_Å": 2.89, "mean_Å": 3.31}}, "charge_e": 1.5, "volume_Å³": 13.8, "moment_μB": 0.0, "atoms_near": "Si -1.37 -2.28 -0.03; Si 0.48 2.57 0.59; Si 0.47 -1.69 2.10; Si 2.18 0.89 1.40; Si 2.39 -1.06 -0.90; Si 0.34 -1.96 -2.06; Si -2.57 1.15 -0.51; W -1.80 -0.63 -2.17; Si -0.89 0.20 2.89; W 2.35 1.59 -1.11; W 1.11 -3.07 0.14; W -0.76 2.80 -1.53; W -3.44 -0.94 0.51"}, "host_atoms_displaced_over_1_Å_at_the_start": {"Si": 3, "W": 1}, "rise_in_the_cell's_pressure_on_insertion_GPa": 1.23, "estimated_change_at_a_relaxed_volume_eV": {"solution_energy": -0.05, "barrier": -0.06}, "at_the_top": {"neighbours": {"Si": {"count": 10, "shortest_Å": 2.62, "mean_Å": 2.84}, "W": {"count": 4, "shortest_Å": 2.96, "mean_Å": 3.35}}, "charge_e": 1.46, "volume_Å³": 13.9, "moment_μB": 0.0, "atoms_near": "Si -2.36 0.40 1.08; Si 1.41 -2.18 0.40; Si 1.49 2.04 -0.85; Si -0.04 -0.68 2.58; Si -1.77 0.69 -1.93; Si -0.83 2.20 1.70; Si -1.08 -2.49 1.13; W 1.58 1.85 1.68; Si -0.30 -2.58 -1.44; W -2.51 -1.41 -0.80; Si 3.03 0.32 -0.15; Si 2.42 -0.52 2.17"}, "moving_most_across_the_top": "Si, 2.7 Å from the guest", "at_the_end": {"neighbours": {"Si": {"count": 10, "shortest_Å": 2.61, "mean_Å": 2.81}, "W": {"count": 2, "shortest_Å": 3.02, "mean_Å": 3.05}}, "charge_e": 1.47, "volume_Å³": 13.9, "moment_μB": 0.0}, "jump_Å": 1.82, "neighbours_left_behind": 6, "other_atoms_that_moved_over_1_Å": ["Si 1.4"], "band": [[0.0, 0.0], [0.0, 0.01], [0.4, 0.3], [0.9, 0.61], [1.4, 0.58], [1.5, 0.64], [1.5, 0.69], [1.6, 0.71], [1.7, 0.77], [1.8, 0.68], [1.8, 0.59]], "other_bands'_tops_eV": ["0.88", "1.19 (unfinished)", "1.85 (unfinished)"], "proposed_paths_that_gave_no_band": 1, "moved_with_spin": false, "rise_in_the_cell's_pressure_from_start_to_top_GPa": 0.62}}, {"cell": 3, "solution_energy_eV": {"r²SCAN": -1.99, "PBEsol": -2.03, "RPBE": -1.84}, "barrier_eV": {"r²SCAN": 2.03, "PBEsol": 1.88, "RPBE": 1.79}, "top_over_the_element_eV": {"r²SCAN": 0.04, "PBEsol": -0.16, "RPBE": -0.05}, "end_over_start_eV": {"r²SCAN": 1.7, "PBEsol": 1.52, "RPBE": 1.49}, "log10_of_the_hop's_rate_per_s": {"100 °C": {"r²SCAN": -14.5, "PBEsol": -12.5, "RPBE": -11.3, "spread": 3.2}, "400 °C": {"r²SCAN": -2.0, "PBEsol": -0.9, "RPBE": -0.2, "spread": 1.8}}, "in_r²SCAN": {"start's_distance_from_the_void_Å": 1.1, "at_the_start": {"neighbours": {"Si": {"count": 9, "shortest_Å": 2.66, "mean_Å": 2.83}, "W": {"count": 5, "shortest_Å": 2.82, "mean_Å": 3.14}}, "charge_e": 1.47, "volume_Å³": 13.2, "moment_μB": 0.0, "atoms_near": "Si 2.04 -0.30 -1.69; Si 1.26 -1.26 2.04; Si -2.07 -1.55 0.81; Si -1.50 0.33 2.26; Si -2.01 1.74 -0.83; W -0.31 -0.04 -2.80; Si 0.58 -2.25 -1.64; Si 1.21 2.62 0.04; Si -2.56 -0.52 -1.22; W -0.04 -2.98 0.70; W 2.94 0.75 0.68; Si 0.42 2.33 -2.22; W 0.38 2.16 2.45; W 2.77 -2.02 -0.10"}, "host_atoms_displaced_over_1_Å_at_the_start": {"Si": 4, "W": 2}, "rise_in_the_cell's_pressure_on_insertion_GPa": 2.0, "estimated_change_at_a_relaxed_volume_eV": {"solution_energy": -0.11, "barrier": -0.05}, "at_the_top": {"neighbours": {"Si": {"count": 7, "shortest_Å": 2.54, "mean_Å": 2.7}, "W": {"count": 5, "shortest_Å": 2.98, "mean_Å": 3.39}}, "charge_e": null, "moment_μB": 0.0, "atoms_near": "Si -0.15 2.37 -0.89; Si 0.48 -0.98 2.29; Si -1.58 -1.11 -1.79; Si 2.55 -0.73 -0.71; Si -0.80 1.71 2.01; Si -1.47 -2.35 0.27; Si 2.24 1.81 0.48; W 0.88 -0.72 -2.76; W -1.21 1.32 -2.83; W 0.81 -3.18 0.93; Si 1.58 1.59 -2.61; W 1.61 1.40 2.88"}, "moving_most_across_the_top": "the guest", "at_the_end": {"neighbours": {"Si": {"count": 8, "shortest_Å": 2.56, "mean_Å": 2.75}, "W": {"count": 7, "shortest_Å": 2.99, "mean_Å": 3.44}}, "charge_e": 1.45, "volume_Å³": 13.5, "moment_μB": 0.0}, "jump_Å": 2.26, "neighbours_left_behind": 7, "other_atoms_that_moved_over_1_Å": ["Si 1.7", "Si 1.6", "Si 1.2", "Si 1.1", "Si 1.1", "Si 1.1", "W 1.0"], "band": [[0.0, 0.0], [0.1, 0.14], [0.1, 0.21], [0.1, 0.4], [0.2, 0.43], [0.3, 0.52], [0.7, 0.95], [1.1, 1.65], [1.4, 1.89], [1.9, 1.64], [2.3, 1.47]], "other_bands'_tops_eV": ["2.96", "2.74 (unfinished)", "2.76 (unfinished)", "3.10 (unfinished)", "3.13 (unfinished)"], "moved_with_spin": false, "rise_in_the_cell's_pressure_from_start_to_top_GPa": 0.42}}, {"cell": 3, "took_the_site_of_a_host_atom": "Si", "solution_energy_eV": {"r²SCAN": -1.17, "PBEsol": -1.21, "RPBE": -1.01}, "barrier_eV": {"r²SCAN": 1.72, "PBEsol": 1.67, "RPBE": 1.56}, "top_over_the_element_eV": {"r²SCAN": 0.55, "PBEsol": 0.45, "RPBE": 0.54}, "end_over_start_eV": {"r²SCAN": 1.34, "PBEsol": 1.13, "RPBE": 1.14}, "log10_of_the_hop's_rate_per_s": {"100 °C": {"r²SCAN": -10.3, "PBEsol": -9.6, "RPBE": -8.1, "spread": 2.2}, "400 °C": {"r²SCAN": 0.3, "PBEsol": 0.7, "RPBE": 1.5, "spread": 1.2}}, "in_r²SCAN": {"start's_distance_from_the_void_Å": 2.6, "at_the_start": {"neighbours": {"Si": {"count": 11, "shortest_Å": 2.66, "mean_Å": 2.95}, "W": {"count": 6, "shortest_Å": 2.84, "mean_Å": 3.24}}, "charge_e": 1.49, "volume_Å³": 13.2, "moment_μB": 0.0, "atoms_near": "Si 1.04 -2.33 -0.74; Si 2.66 0.12 -0.54; Si 0.41 -0.71 -2.60; Si 0.21 2.60 -0.82; W -0.46 0.55 2.74; Si 2.01 0.58 1.98; W -2.81 -0.10 0.93; Si -1.22 -1.98 1.94; Si -2.46 1.47 -0.97; Si -1.76 -2.45 -0.46; Si 0.44 2.66 1.58; W -2.09 -0.70 -2.25; Si 1.04 -1.57 2.61; W 1.54 1.42 -2.44; Si -1.93 2.28 1.39; Si -0.99 1.69 -2.95"}, "host_atoms_displaced_over_1_Å_at_the_start": {"Si": 4}, "rise_in_the_cell's_pressure_on_insertion_GPa": 1.91, "estimated_change_at_a_relaxed_volume_eV": {"solution_energy": -0.1, "barrier": -0.04}, "at_the_top": {"neighbours": {"Si": {"count": 7, "shortest_Å": 2.53, "mean_Å": 2.79}, "W": {"count": 6, "shortest_Å": 2.79, "mean_Å": 3.09}}, "charge_e": null, "moment_μB": 0.0, "atoms_near": "Si 0.57 0.16 -2.46; Si -0.48 0.66 2.47; Si 1.56 -2.11 -0.11; Si 2.26 1.36 -0.04; Si -2.54 -1.03 -0.11; W -0.62 -2.35 -1.37; W 0.35 2.64 1.02; W -1.27 1.94 -1.67; W -1.34 -1.77 1.87; Si -1.92 -0.41 -2.50; Si 1.98 0.93 2.34; W 3.00 -0.47 -1.45; Si 1.02 2.91 -1.45; Si -2.21 2.71 0.66"}, "moving_most_across_the_top": "Si, 2.6 Å from the guest", "at_the_end": {"neighbours": {"Si": {"count": 8, "shortest_Å": 2.52, "mean_Å": 2.85}, "W": {"count": 6, "shortest_Å": 2.75, "mean_Å": 3.03}}, "charge_e": 1.37, "volume_Å³": 12.5, "moment_μB": 0.0}, "jump_Å": 2.6, "neighbours_left_behind": 8, "other_atoms_that_moved_over_1_Å": ["Si 2.5", "Si 1.8", "Si 1.3"], "band": [[0.0, 0.0], [0.0, 0.07], [0.0, 0.11], [0.0, 0.1], [0.5, 0.21], [1.2, 0.64], [1.7, 1.03], [2.3, 1.34], [2.5, 1.59], [2.5, 1.38], [2.6, 1.19]], "other_bands'_tops_eV": ["2.08", "3.05", "2.54 (to no well)", "3.25 (unfinished)", "4.30 (unfinished)"], "proposed_paths_that_gave_no_band": 1, "moved_with_spin": false, "rise_in_the_cell's_pressure_from_start_to_top_GPa": 0.38}}], "run_times": ["a search for paths on the learned potential PET-MAD-S 1.6 (109 atoms): 3,023 s on 16 vCPUs (Intel Xeon).", "r²SCAN relaxations and elastic bands in our DFT code, for a guest in a void, 20 runs (109 atoms): 15 to 114 s each on one H100.", "searches for saddles and their ends with a learned potential, and not DFT, 8 runs (109 atoms): 40 to 112 s each on one shared H100.", "a search for paths on the learned potential PET-MAD-S 1.6, 4 runs (109 atoms): 1,952 to 2,649 s each on 4 vCPUs (AMD EPYC).", "searches for lower electronic states, and single points in r²SCAN, PBEsol and RPBE, in our DFT code, 10 runs (108 to 109 atoms): 24 to 70 s each on one H100.", "r²SCAN relaxation of an element's crystal in our DFT code (2 atoms): 15 s on 8 vCPUs (AMD EPYC).", "PBEsol relaxation of an element's crystal in our DFT code (2 atoms): 10 s on 8 vCPUs (AMD EPYC).", "RPBE relaxation of an element's crystal in our DFT code (2 atoms): 11 s on 8 vCPUs (AMD EPYC).", "searches for lower electronic states, and single points in r²SCAN, PBEsol and RPBE, in our DFT code, 2 runs (108 atoms): 21 to 27 s each on one H200."]}